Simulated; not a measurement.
{"formula": "Hf6CoZn5", "space_group": "Immm", "property": "orbital make-up of the electronic states", "method": {"name": "r²SCAN, with Löwdin's projections of the states", "program": "our DFT code", "known_error": "In our tests on 61 crystals, our DFT code and VASP agreed within 0.05 eV on a centre and 1 point on a share nine times in ten, but another choice of orbitals often changes a share by 10 to 60% of itself, and typically moves a centre by 0.1 eV, or by 0.3 for an early metal's d and 0.7 for a metal's p."}, "notes": ["Our DFT code projects the states on free atoms' orbitals, made orthogonal by Löwdin's method, and our own script averages over energy, so counts and shares are approximate.", "A shell's centre is the mean energy of the middle 80% of its filled states, over all its element's atoms, and its marks are the means around their 10% and 90% points. Its count includes its share of the bonds, so a formally empty shell has one too.", "In our tests against measurement (in arXiv:1505.05245 and arXiv:2007.11150), r²SCAN put the d states of Zn and Cd 1.6 to 3.2 eV too high.", "Energies are from the Fermi level, and states are counted down to −12 eV, or −17 for Hf 5d and Zn 3d. A shell may have gaps between its marks, so its centre is a mean and needn't be a level. Weight in a distant band can pull a mark far out, and the centre too.", "Densities of states are of both spins, and are converged to about 5%, except beside narrow peaks and in dips. Those at the Fermi level are averaged over about 0.1 eV, so beside a steep edge they take in its tail.", "The rest of the states lies in shells that aren't named, such as most elements' outer s, or in no orbital, as between the atoms. Most metals' empty p shells aren't projected on, so their neighbours' counts and shares take in part of that weight.", "These states are calculated without spin–orbit coupling, which would split Hf 5d.", "The remaining notes are on the crystal's structure and ground state.", "r²SCAN puts the magnetic metals Cr, Fe and Co too low in energy beside many of their compounds, so one that has been made can seem unstable, most of all where that element is among its competing phases.", "r²SCAN can give a metal moments that are too large, or that the real one lacks, and can choose the wrong order."], "structure": {"cell": {"a": 4.623, "b": 6.529, "c": 13.841}, "sites": [["Hf", "4g", 0, 0.2436, 0], ["Hf", "8l", 0, 0.2536, 0.336], ["Co", "2b", 0, 0.5, 0.5], ["Zn", "2c", 0.5, 0.5, 0], ["Zn", "4i", 0, 0, 0.1687], ["Zn", "4j", 0.5, 0, 0.3334]], "relaxed_in": "r²SCAN", "starting_structure": "a calculated one from the Alexandria database"}, "values": {"filled_shells": {"Hf 5d": {"electrons_per_atom": 3.5, "centre_eV": -1.96, "lower_mark_eV": -5.3, "upper_mark_eV": -0.3}, "Co 3d": {"electrons_per_atom": 7.7, "centre_eV": -2.43, "lower_mark_eV": -3.7, "upper_mark_eV": -1.3}, "Zn 3d": {"electrons_per_atom": 9.9, "centre_eV": -7.36, "lower_mark_eV": -7.5, "upper_mark_eV": -7.2}}, "states_at_the_fermi_level_per_eV_per_atom": 0.47, "mean_states_per_eV_per_atom_in_ranges_from_the_fermi_level": {"−1.5 to 0 eV": 0.75, "−0.3 to 0 eV": 0.68, "0 to 0.3 eV": 0.29, "0 to 1.5 eV": 0.56}, "shares_at_the_fermi_level_percent": {"Hf 5d": 82, "Co 3d": 3, "Zn 3d": 1, "the rest": 14}, "states_at_the_fermi_level_per_eV_per_atom_of_its_element": {"Hf 5d": 0.78, "Co 3d": 0.19, "Zn 3d": 0.011}}, "ground_state": {"method": "r²SCAN", "program": "our DFT code", "energy_above_hull_meV_per_atom": 23, "magnetic_order": "antiferromagnetic"}, "notes_on_the_results": {"notes": ["Within 1.5 eV of the Fermi level the density of states, per eV and atom and averaged over about 0.1 eV, is highest (1.02) at −0.45 eV. Within 1.5 eV of the Fermi level it is lowest (0.13) at +0.35 eV."]}, "run_times": {"this_property": ["Our DFT code, r²SCAN single point with density of states (24 atoms, 8×8×8 k-mesh, 15×15×15 k-mesh for the density of states, spin-polarised): 30 min on 16 vCPUs (Intel Xeon)."]}}